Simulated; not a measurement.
{"formula": "Pr2ReO5", "space_group": "I4/m", "property": "electric field gradients and quadrupole couplings", "method": {"name": "r²SCAN", "program": "our DFT code", "known_error": "In our tests on 74 crystals, 83 quadrupole couplings of various elements lay typically 10% from the measured ones, and within 25% four times in five, though small ones can be far off."}, "notes": ["The gradients are for atoms at rest. Vzz is the tensor's principal value of largest size. A coupling is the size of eQVzz/h, for the isotope's tabulated quadrupole moment Q (Stone, IAEA, INDC(NDS)-0833, 2021). A site's number counts its element's sites in the structure's order. The gradients are calculated with harder PAW data than usual, which can change the gradients at elements other than Re by about a tenth.", "Spin–orbit coupling is left out, which can move the gradients at and beside Re. In our tests it moved some heavy elements' by next to nothing, and Bi's in Bi₂Se₃ by over half.", "Any hyperfine field from the 4f moments of Pr is left out.", "The remaining notes are on the crystal's structure and ground state.", "Pr is calculated as trivalent, with its 4f electrons held in the core, so their moment and levels are left out. Its PAW file is pslibrary's, regenerated with an added f projector that was set by agreement with VASP.", "Pr's filled 4f level can really lie above the anions' bands, and narrow the gap greatly.", "The gap in r²SCAN is typically 20 to 30% too narrow, by our tests.", "With spin–orbit coupling a gap in r²SCAN is usually too narrow, so it needn't be nearer the real one than the gap without.", "The ground state's values with spin–orbit coupling are our DFT code's without it, plus the changes that VASP finds in r²SCAN, since our DFT code can't add it with our PAW files that hold 4f electrons in the core."], "caution": "The crystal's structure or ground state is in some doubt; see the notes after the results.", "values": {"sites": {"Pr": {"Vzz_1e21_V_per_m2": null}, "Re": {"Vzz_1e21_V_per_m2": 54.1, "asymmetry": 0.0, "Vzz_axis": "along c", "isotope": "187Re", "quadrupole_coupling_size_MHz": 2538, "highest_NQR_line_MHz": 762}, "O1": {"Vzz_1e21_V_per_m2": 0.194, "asymmetry": 0.0, "isotope": "17O", "quadrupole_coupling_size_MHz": 0.12, "highest_NQR_line_MHz": 0.036}, "O2": {"Vzz_1e21_V_per_m2": 3.02, "asymmetry": 0.67, "isotope": "17O", "quadrupole_coupling_size_MHz": 1.87, "highest_NQR_line_MHz": 0.522}}}, "structure": {"cell": {"a": 8.894, "c": 5.965}, "sites": [["Pr", "8h", 0.1055, 0.3189, 0], ["Re", "4e", 0, 0, 0.3126], ["O", "4d", 0, 0.5, 0.25], ["O", "16i", 0.0952, 0.8119, 0.243]], "relaxed_in": "r²SCAN", "starting_structure": "a guess, made by putting other elements into another crystal's structure, and relaxing or resizing it with learned potentials"}, "ground_state": {"method": "r²SCAN", "program": "our DFT code", "energy_above_hull_meV_per_atom": 0, "magnetic_order_without_4f_moments": "none"}, "notes_on_the_results": {"notes": ["In 10²¹ V/m², Vzz comes out as +5.46 (asymmetry 0.70) at Pr. That isn't given as a value, since the 4f electrons are frozen as a round shell, which leaves out their own gradient.", "By Löwdin's projections, Re's d orbitals hold 5.05 electrons, and dxy + dx²−y² − (dxz + dyz)/2 − dz² is −0.79, with z along the axis of Vzz. These counts move charge from anions to cations, so they compare only between sites with like neighbours, and to about 0.03 electron. A positive imbalance makes Vzz more positive, but uneven p orbitals, which aren't counted, often outweigh it.", "The remaining notes are on the crystal's structure and ground state.", "The ground state's band edges weren't searched for again with spin–orbit coupling, so its gap with that may be too wide."]}, "run_times": {"this_property": ["Our DFT code, r²SCAN single point with electric field gradients (16 atoms, 180 k-points, 800 eV cutoff): 48 s on 4 vCPUs (Intel Xeon).", "Our DFT code, r²SCAN single point (16 atoms, 180 k-points): 43 s on 4 vCPUs (Intel Xeon).", "Together these used 6.1 vCPU-minutes."]}}